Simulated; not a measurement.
{"formula": "Na2Ti3O7", "space_group": "P2_1/m", "property": "relaxed structure and ground state", "method": {"name": "LDA", "program": "dft", "in_general": "The crystal is relaxed with density functional theory in a plane-wave PAW code, using LDA, the local density approximation, with spin. DFT starts from a learned potential's guess (PET-MAD or PET-OMat) where that lies near the starting structure, and from the starting structure too where the guess goes far. A few collinear magnetic orders are tried wherever a moment survives, and the relaxation keeps the starting symmetry unless such an order lowers it. All this is at 0 K, for perfectly ordered crystals, without zero-point energy, spin–orbit coupling, a Hubbard U or long-range dispersion forces.", "caveats": ["Its PAW files were made for PBE, and in tests two programs' LDA formation energies typically differed by 0.01 eV per atom, and by 0.02 in oxides."]}, "structure": {"cell": {"a": 8.403, "b": 3.746, "c": 9.004, "beta": 101.79}, "sites": [["Na", "2e", -0.0031, 0.25, 0.1595], ["Na", "2e", 0.1827, 0.25, 0.5826], ["Ti", "2e", 0.5301, 0.25, 0.2801], ["Ti", "2e", 0.6474, 0.25, 0.9853], ["Ti", "2e", 0.7516, 0.25, 0.6783], ["O", "2e", 0.3009, 0.25, 0.3157], ["O", "2e", 0.4142, 0.25, 0.043], ["O", "2e", 0.5161, 0.25, 0.7546], ["O", "2e", 0.6486, 0.25, 0.4648], ["O", "2e", 0.7197, 0.25, 0.1894], ["O", "2e", 0.8283, 0.25, 0.9094], ["O", "2e", 0.9484, 0.25, 0.6533]], "relaxed_in": "LDA", "starting_structure": "a measured one from the Crystallography Open Database", "before_relaxation": {"space_group": "P2_1/m", "cell": {"a": 8.571, "b": 3.804, "c": 9.135, "beta": 101.57}, "sites": [["Na", "2e", 0.008, 0.25, 0.154], ["Na", "2e", 0.182, 0.25, 0.595], ["Ti", "2e", 0.5278, 0.25, 0.2806], ["Ti", "2e", 0.642, 0.25, 0.9811], ["Ti", "2e", 0.7467, 0.25, 0.673], ["O", "2e", 0.291, 0.25, 0.313], ["O", "2e", 0.405, 0.25, 0.031], ["O", "2e", 0.497, 0.25, 0.745], ["O", "2e", 0.64, 0.25, 0.473], ["O", "2e", 0.721, 0.25, 0.195], ["O", "2e", 0.814, 0.25, 0.885], ["O", "2e", 0.938, 0.25, 0.645]]}}, "values": {"volume_Å3_per_atom": 11.56, "density_g_per_cm3": 3.61, "formation_energy_eV_per_atom": -3.071, "band_gap_eV": 3.18, "least_direct_gap_eV": 3.18, "magnetic_order": "none"}, "measured": ["Measured at an unlisted temperature: a = 8.571 Å, b = 3.804 Å, c = 9.135 Å and β = 101.57° (Andersson and Wadsley, Acta Crystallographica 14, 1245, 1961; COD 2310331). The relaxed volume is 4.9% smaller. In the measured cell, the relaxed fractional coordinates put every atom within 0.24 Å of its measured place."], "notes_on_the_results": {"notes": ["Relaxed Na₂Ti₃O₇: space group P2_1/m, 24 atoms in the primitive cell, 11.56 Å³ per atom, 3.61 g/cm³", "Neighbours: Na1 has 7 O at 2.40 to 2.65 Å. Na2 has 9 O (3 at 2.19 to 2.44 and 6 at 2.78 to 2.91 Å). Ti1 and Ti2 have 6 O at 1.76 to 2.16 Å [TiO₆ octahedron, uneven bonds, angles 78 to 105°]. Ti3 has 6 O (1 at 1.71 and 5 at 1.93 to 2.22 Å) [TiO₆ octahedron, uneven bonds, angles 77 to 104°]. O1 has 3 Ti (2 at 1.93 and 1 at 2.02 Å) and 2 Na at 2.65 and 2.78 Å. O2 and O3 have 4 Ti at 1.93 to 2.22 Å. O4 has 2 Ti at 1.76 and 1.94 Å (172° apart) and 2 Na at 2.44 Å. O5 has 2 Ti at 1.81 and 1.93 Å (107° apart) and 3 Na (1 at 2.40 and 2 at 2.78 Å). O6 has 2 Ti at 1.79 and 2.05 Å (106° apart) and 3 Na (1 at 2.40 and 2 at 2.53 Å). O7 has 1 Ti at 1.71 Å and 5 Na (1 at 2.19, 2 at 2.50 and 2 at 2.88 Å). The shortest Na–Ti distance is 2.97 Å, Ti–Ti 3.01 Å and Na–Na 3.44 Å.", "DFT ends in this structure both from the starting structure and from a learned potential's guess.", "Formation energy: −3.071 eV per atom, from bcc Na (space group Im-3m), ω-Ti (space group P6/mmm; LDA puts this form 24 meV per atom lower than hcp Ti) and O₂ molecules.", "Magnetism: no moments survive from a start with parallel spins.", "Band gap (LDA): 3.18 eV, direct, at Γ."]}, "run_times": {"this_calculation": ["The learned potential PET-MAD, first guess at the structure, which DFT may not use (24 atoms): 17 s on 4 vCPUs (Intel Xeon).", "LDA single point, 2 runs (24 atoms, 36 k-points, spin-polarised): 14 to 20 s each on 4 vCPUs (AMD EPYC).", "LDA single point (24 atoms, 150 k-points): 4 s on 16 vCPUs (AMD EPYC).", "LDA relaxation (24 atoms, 36 k-points, 8 steps): 14 s on 16 vCPUs (AMD EPYC).", "LDA relaxation (24 atoms, 30 k-points, 10 steps): 48 s on 4 vCPUs (AMD EPYC).", "LDA single point with band energies (24 atoms, 36 k-points, bands at 83 k-points): 14 s on 16 vCPUs (Intel Xeon).", "LDA single point with band energies (24 atoms, 36 k-points, bands at 16 k-points): 7 s on 4 vCPUs (AMD EPYC).", "Together these used 16 vCPU-minutes."]}}